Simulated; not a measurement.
{"formula": "TbOsB2", "space_group": "Pnma", "property": "relaxed structure and formation energy", "method": {"name": "r²SCAN", "program": "our DFT code", "known_error": "On compounds of trivalent lanthanides with 4f in the core in our tests, it missed measured volumes by 1.5% and five formation enthalpies by 0.1 eV per atom on average. Its competing phases and elements may have used one too. Put on one zero, their energies agreed within 0.13 meV per atom in nine of ten, but about one magnetic run in fifty ended in another state."}, "notes": ["A learned potential took the relaxation's first steps, and DFT finished it. No distortion of lower symmetry was looked for, except any that an order of spins or orbitals brings, so the crystal may be unstable against one.", "The values with spin–orbit coupling rest on a further run, with no atom moved. All the others leave it out. The coupling's change in the states at the Fermi level is from a coarse mesh of k-points, which in our tests left it up to 0.06 per eV per atom off.", "The hull is built from a list of measured and predicted phases of these elements, in the same method. Most of those were relaxed by a learned potential and then loosely by DFT, which in a few left the potential's cell as it was.", "The states at the Fermi level are averaged over about 0.1 eV.", "The formation energy is relative to hcp Tb (taken without spin, though weak 5d moments would lower it by about 20 meV per atom), hcp Os and α-rhombohedral B.", "Our list of phases has no other structure of this formula, so none was compared.", "Tb is calculated as trivalent, with its 4f electrons held in the core, so their moment and levels are left out. Its PAW file is pslibrary's, regenerated with an added f projector that was set by agreement with VASP.", "Holding 4f in the core leaves false steps in formation energy from one lanthanide to the next. The energy above the hull mostly cancels these steps. A frozen 4f shell overstates the lanthanides' contraction. In our r²SCAN tests against measured cells, insulators' volumes were typically 2% too large with Pr or Nd and 1 to 2% too small with Dy to Tm, against 0.5% too large with Y, La or Lu.", "Its values with spin–orbit coupling are our DFT code's without it, plus the changes that VASP finds in r²SCAN, since our DFT code can't add it with our PAW files that hold 4f electrons in the core."], "structure": {"cell": {"a": 5.893, "b": 5.315, "c": 6.384}, "sites": [["Tb", "4c", 0.009, 0.25, 0.164], ["Os", "4c", 0.1771, 0.25, 0.6806], ["B", "8d", 0.136, 0.5825, 0.459]], "relaxed_in": "r²SCAN", "before_relaxation": {"source": "a calculated one from the Materials Project", "space_group": "Pnma", "cell": {"a": 5.902, "b": 5.316, "c": 6.385}, "sites": [["Tb", "4c", 0.0094, 0.25, 0.1641], ["Os", "4c", 0.1765, 0.25, 0.6806], ["B", "8d", 0.1362, 0.5827, 0.4598]]}}, "values": {"formation_energy_eV_per_atom": -0.626, "energy_above_hull_meV_per_atom": 0, "band_gap_eV": 0.0, "states_at_fermi_level_per_eV_per_atom": 0.38, "unenhanced_sommerfeld_coefficient_mJ_per_K2_per_mol_of_atoms": 0.89, "density_g_per_cm3": 12.32, "volume_Å3_per_atom": 12.5, "magnetic_order_without_4f_moments": "none", "formation_energy_with_spin_orbit_eV_per_atom": -0.625, "band_gap_with_spin_orbit_eV": 0.0, "states_at_fermi_level_with_spin_orbit_per_eV_per_atom": 0.32, "dimensions_of_bonding": 3, "is_polar": false, "nearest_neighbours_Å": {"B–B": 1.78, "Os–B": 2.23, "Tb–B": 2.62}, "neighbours": {"Tb": "8 B at 2.62 to 2.93 Å, 7 Os at 2.94 to 3.44 Å and 4 Tb (2 at 3.14 and 2 at 3.38 Å)", "Os": "6 B (2 at 2.23, 2 at 2.27 and 2 at 2.28 Å), 7 Tb at 2.94 to 3.44 Å and 2 Os at 3.08 Å", "B": "2 B at 1.78 and 1.90 Å (117° apart), 3 Os (1 at 2.23, 1 at 2.27 and 1 at 2.28 Å) and 4 Tb at 2.62 to 2.93 Å"}, "lowest_mixture_of_other_formulas": [{"formula": "Tb2OsB6", "space_group": "Pbam", "share_of_atoms": 0.75, "formation_energy_eV_per_atom": -0.711, "structure_is_from": "the Materials Project"}, {"formula": "TbOs2", "space_group": "P6_3/mmc", "share_of_atoms": 0.25, "formation_energy_eV_per_atom": -0.339, "structure_is_from": "the Materials Project"}], "energy_above_that_mixture_meV_per_atom": -8}, "notes_on_the_results": {"notes": ["The relaxed crystal is itself among the listed phases, one from the Materials Project, and the Materials Project or the COD lists a sample in its space group.", "No lower state came from starting with parallel or opposed spins."]}, "run_times": {"relaxation_and_ground_state": ["The learned potential PET-OMat, first guess at the structure, which DFT may not use (16 atoms): 8 s on 4 vCPUs (AMD EPYC).", "Our DFT code, r²SCAN single point, 3 runs (16 atoms): from 11 s (160 k-points, light settings) to 22 s (48 k-points, spin-polarised) on 4 vCPUs (AMD EPYC), summing to 47 s.", "Our DFT code, r²SCAN single point, 9 runs: from 9 s (16 atoms, 448 k-points) to 20 s (32 atoms, 90 k-points, spin-polarised, light settings) on 16 vCPUs (AMD EPYC), summing to 1.9 min.", "Our DFT code, r²SCAN relaxation (16 atoms, 200 k-points, 6 steps): 11 s on 16 vCPUs (AMD EPYC).", "Our DFT code, r²SCAN single point with band energies (16 atoms, 240 k-points, bands at 210 k-points): 18 s on 16 vCPUs (AMD EPYC)."]}}